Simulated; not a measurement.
{"formula": "Ac2SbH3", "space_group": "C2/m", "property": "effective masses", "method": {"name": "r²SCAN without spin–orbit coupling or phonons, as the bare bands' conductivity masses, averaged over each edge's carriers at 300 K", "program": "The DFT code and BoltzTraP2 26.3.1", "known_error": "In our tests against HSE06 with spin–orbit coupling, r²SCAN's mean masses were 8% off for the electrons of 12 semiconductors and 13% off for the holes of nine, which were mostly too light."}, "notes": ["A carrier's mass is the harmonic mean over directions.", "The distance to the next band is the least at one k-point, among the states within 0.1 eV of the edge.", "Spin–orbit coupling on its heavy atoms can change the masses markedly.", "Coordinates of k are in the reciprocal axes of the conventional cell.", "The remaining notes are on the crystal's structure and ground state.", "The gap in r²SCAN is typically 20 to 30% too narrow, by our tests."], "values": {"electron_mass_mₑ": 0.46, "electron_masses_by_direction_mₑ": {"at 3° from the normal to the ab plane": 0.36, "along b": 0.42, "at 3° from a": 0.68}, "electron_density_of_states_mass_mₑ": 0.94, "effective_density_of_conduction_states_at_300_K_per_cm3": 2.3e+19, "conduction_bottom_at": "near k = (1, 0.25, 0)", "distance_to_the_next_conduction_band_eV": 0.41, "hole_mass_mₑ": 0.82, "hole_masses_by_direction_mₑ": {"at 12° from a": 0.57, "along b": 0.99, "at 12° from the normal to the ab plane": 1.1}, "hole_density_of_states_mass_mₑ": 1.3, "effective_density_of_valence_states_at_300_K_per_cm3": 3.6e+19, "valence_top_at": "near k = (0, 0.06, 0)", "distance_to_the_next_valence_band_eV": 0.01}, "structure": {"cell": {"a": 16.527, "b": 4.324, "c": 7.854, "beta": 114.92}, "sites": [["Ac", "4i", 0.0276, 0, 0.2627], ["Ac", "4i", 0.2946, 0, 0.3047], ["Sb", "4i", 0.3689, 0, 0.9525], ["H", "4i", 0.0946, 0, 0.6211], ["H", "4i", 0.1935, 0, 0.4788], ["H", "4i", 0.4362, 0, 0.5808]], "relaxed_in": "r²SCAN", "starting_structure": "a calculated one from the Alexandria database"}, "ground_state": {"method": "r²SCAN", "program": "dft", "energy_above_hull_meV_per_atom": 21, "magnetic_order": "none"}, "run_times": {"this_property": ["r²SCAN single point with band energies, 5 runs (12 atoms, 48 k-points): from 10 s (bands at 72 k-points) to 28 s (bands at 285 k-points) on 16 vCPUs (Intel Xeon), summing to 1.7 min.", "r²SCAN single point with band energies (12 atoms, 48 k-points, bands at 2 k-points): 16 s on 4 vCPUs (Intel Xeon).", "BoltzTraP2, band interpolation and Boltzmann transport (12 atoms, 5 bands, 573 irreducible k-points): 6 s on 4 vCPUs (Intel Xeon).", "Together these used 29 vCPU-minutes."]}}